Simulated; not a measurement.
{"formula": "C16H15NO2S", "space_group": "P-1", "property": "relaxed structure and formation energy", "method": {"name": "r²SCAN+rVV10", "program": "dft", "known_error": "On molecular and organic crystals with hydrogen in our tests, none with a Hubbard U, it put 14 formation energies 0.1 eV per atom below their measured enthalpies, and made volumes 5% too small, on average. Its competing phases and elements may have used any of our builds. Put on one zero, their energies agreed within 0.13 meV per atom in nine of ten, but about one magnetic run in fifty ended in another state."}, "notes": ["The hull is built from a list of measured and predicted phases of these elements, in the same method. Most of those were relaxed by a learned potential and then loosely by DFT, which in a few left the potential's cell as it was.", "The formation energy leaves out zero-point energy, which matters with so much hydrogen.", "The cohesive energy is relative to free atoms, and not to free molecules.", "An organic compound can lie far above the hull and still keep, since its bonds change only over high barriers.", "The groups are judged by their atoms' distances, and leave out bonds to metals.", "A label such as C1 counts that element's sites, in the structure's order.", "The formation energy is relative to graphite, H₂ molecules, O₂ molecules, N₂ molecules and orthorhombic S₈.", "Our list of phases has no other structure of this formula, so none was compared.", "In a crystal of molecules, the gap in r²SCAN+rVV10 was typically 35 to 45% narrower than by G₀W₀ in our tests."], "structure": {"cell": {"a": 6.842, "b": 9.229, "c": 10.522, "alpha": 102.41, "beta": 96, "gamma": 91.77}, "sites": [["C", "2i", 0.0053, 0.2683, 0.3485], ["C", "2i", 0.0086, 0.0997, 0.3251], ["C", "2i", 0.1603, 0.6744, 0.5711], ["C", "2i", 0.188, 0.1419, 0.7591], ["C", "2i", 0.1897, 0.977, 0.7369], ["C", "2i", 0.2246, 0.2075, 0.8927], ["C", "2i", 0.2238, 0.3618, 0.9139], ["C", "2i", 0.2509, 0.0875, 0.9629], ["C", "2i", 0.2522, 0.6288, 0.0239], ["C", "2i", 0.2584, 0.4791, 0.0314], ["C", "2i", 0.2891, 0.7411, 0.1356], ["C", "2i", 0.3024, 0.4443, 0.1541], ["C", "2i", 0.3333, 0.7054, 0.2571], ["C", "2i", 0.3399, 0.5572, 0.2656], ["C", "2i", 0.3589, 0.7461, 0.6384], ["C", "2i", 0.3596, 0.915, 0.6623], ["H", "2i", 0.0124, 0.6988, 0.7458], ["H", "2i", 0.0422, 0.0675, 0.419], ["H", "2i", 0.1212, 0.0579, 0.2624], ["H", "2i", 0.1478, 0.3173, 0.3988], ["H", "2i", 0.1319, 0.7008, 0.4746], ["H", "2i", 0.162, 0.5534, 0.5551], ["H", "2i", 0.2194, 0.6593, 0.9301], ["H", "2i", 0.2847, 0.8559, 0.1265], ["H", "2i", 0.3076, 0.3288, 0.1605], ["H", "2i", 0.3419, 0.9503, 0.5688], ["H", "2i", 0.3637, 0.793, 0.3448], ["H", "2i", 0.375, 0.5292, 0.36], ["H", "2i", 0.392, 0.7142, 0.7324], ["H", "2i", 0.4779, 0.7073, 0.5796], ["H", "2i", 0.4981, 0.9661, 0.7169], ["O", "2i", 0.2269, 0.9561, 0.8723], ["O", "2i", 0.2866, 0.0896, 0.0784], ["N", "2i", 0.1584, 0.2273, 0.6748], ["S", "2i", 0.1739, 0.4003, 0.7613]], "relaxed_in": "r²SCAN+rVV10", "before_relaxation": {"source": "a measured one from the Crystallography Open Database", "space_group": "P-1", "cell": {"a": 7.094, "b": 9.367, "c": 10.845, "alpha": 103.19, "beta": 97.27, "gamma": 90.96}, "sites": [["C", "2i", 0.0011, 0.2631, 0.349], ["C", "2i", 0.0016, 0.0969, 0.3243], ["C", "2i", 0.1578, 0.6775, 0.5764], ["C", "2i", 0.19, 0.1419, 0.761], ["C", "2i", 0.1895, 0.9777, 0.7381], ["C", "2i", 0.2241, 0.2076, 0.8914], ["C", "2i", 0.2253, 0.3586, 0.9127], ["C", "2i", 0.2461, 0.0885, 0.9605], ["C", "2i", 0.2529, 0.6239, 0.0233], ["C", "2i", 0.2574, 0.4764, 0.0301], ["C", "2i", 0.2856, 0.7357, 0.1316], ["C", "2i", 0.2965, 0.445, 0.1494], ["C", "2i", 0.3245, 0.7023, 0.2495], ["C", "2i", 0.3299, 0.5576, 0.2576], ["C", "2i", 0.351, 0.7472, 0.6434], ["C", "2i", 0.3515, 0.9139, 0.6679], ["H", "2i", 0.014, 0.708, 0.732], ["H", "2i", 0.0367, 0.0692, 0.4047], ["H", "2i", 0.0973, 0.0621, 0.2695], ["H", "2i", 0.1221, 0.305, 0.3964], ["H", "2i", 0.135, 0.697, 0.4918], ["H", "2i", 0.1591, 0.572, 0.5665], ["H", "2i", 0.2273, 0.6466, 0.9439], ["H", "2i", 0.2815, 0.8331, 0.1254], ["H", "2i", 0.3002, 0.348, 0.1565], ["H", "2i", 0.3425, 0.9422, 0.5869], ["H", "2i", 0.347, 0.7772, 0.3233], ["H", "2i", 0.3565, 0.5356, 0.3373], ["H", "2i", 0.3802, 0.7187, 0.724], ["H", "2i", 0.4488, 0.7114, 0.5907], ["H", "2i", 0.4712, 0.955, 0.7179], ["O", "2i", 0.2249, 0.9581, 0.8703], ["O", "2i", 0.2781, 0.092, 0.0721], ["N", "2i", 0.1634, 0.2258, 0.6791], ["S", "2i", 0.1809, 0.3969, 0.765]]}}, "values": {"formation_energy_eV_per_atom": -0.131, "energy_above_hull_meV_per_atom": 177, "cohesive_energy_eV_per_atom": 5.04, "band_gap_eV": 2.94, "gap_is_direct": false, "least_direct_gap_eV": 2.99, "density_g_per_cm3": 1.47, "volume_Å3_per_atom": 9.2, "magnetic_order": "none", "covalent_groups_of_non_metals_per_formula_unit": {"C16H15NO2S": 1}, "dimensions_of_bonding": 0, "is_polar": false, "nearest_neighbours_Å": {"C–H": 1.08, "C–O": 1.21, "C–N": 1.31, "C–C": 1.38, "N–S": 1.65}, "neighbours": {"C1, C2, C3, C15 and C16": "2 H at 1.09 to 1.10 Å (107 to 108° apart) and 2 C at 1.52 to 1.53 Å (C–C–C 111 to 112°)", "C4": "1 N at 1.31 Å and 2 C at 1.40 and 1.49 Å", "C5": "1 O at 1.48 Å and 3 C (1 at 1.49, 1 at 1.52 and 1 at 1.53 Å)", "C6 and C10": "3 C at 1.39 to 1.46 Å", "C7": "2 C at 1.39 and 1.45 Å (133° apart) and 1 S at 1.72 Å", "C8": "2 O at 1.21 and 1.37 Å and 1 C at 1.46 Å", "C9, C11, C12, C13 and C14": "1 H at 1.08 to 1.09 Å and 2 C at 1.38 to 1.40 Å (C–C–C 120 to 121°)", "H1, H2, H3, H4, H5, H6, H7, H8, H9, H10, H11, H12, H13, H14 and H15": "1 C at 1.08 to 1.10 Å", "O1": "2 C at 1.37 and 1.48 Å (113° apart)", "O2": "1 C at 1.21 Å", "N": "1 C at 1.31 Å and 1 S at 1.65 Å (C–N–S 107°)", "S": "1 N at 1.65 Å and 1 C at 1.72 Å (N–S–C 98°)"}, "lowest_mixture_of_other_formulas": [{"formula": "C", "share_of_atoms": 0.407}, {"formula": "CH4", "space_group": "I-43m", "share_of_atoms": 0.25, "formation_energy_eV_per_atom": -0.258, "structure_is_from": "the Materials Project"}, {"formula": "H2O", "space_group": "R-3", "share_of_atoms": 0.171, "formation_energy_eV_per_atom": -1.067, "structure_is_from": "the Materials Project"}, {"formula": "(NH4)2S", "space_group": "Fm-3m", "share_of_atoms": 0.118, "formation_energy_eV_per_atom": -0.377, "structure_is_from": "OQMD"}, {"formula": "(NH4)2S5", "space_group": "P2_1/c", "share_of_atoms": 0.054, "formation_energy_eV_per_atom": -0.3, "structure_is_from": "the Materials Project"}], "energy_above_that_mixture_meV_per_atom": 177}, "measured": ["Measured at 296 K: a = 7.094 Å, b = 9.367 Å, c = 10.845 Å, α = 103.19°, β = 97.27° and γ = 90.96° (Seo et al., The Journal of organic chemistry, 2017; COD 4032893). The relaxed volume is 7.3% smaller. In the measured cell, the relaxed fractional coordinates put every atom but H within 0.11 Å of its measured place, and every H within 0.29 Å. A measured place of H is often rough, above all where it was found with X-rays, which hardly see H and put it too near the atom that it is bonded to."], "notes_on_the_results": {"notes": ["DFT reaches this structure both by itself and after a learned potential has taken the relaxation's first steps. No distortion of lower symmetry was looked for, except any that an order of spins or orbitals brings, so the crystal may be unstable against one.", "Its volume ends 7% smaller than in the measured structure from which it began. The calculation leaves out thermal and zero-point expansion.", "The strongest bonds, judged by their lengths, form separate C₁₆H₁₅O₂NS groups, and the shortest contact between those is H–O at 2.32 Å. Between atoms other than H it is C–O at 3.36 Å.", "No moments survive from a start with parallel spins.", "The band gap is indirect, from the zone-boundary point k = (0, 0.5, 0) to a point near k = (0.39, 0.33, 0.28). The least direct gap lies at the zone-boundary point k = (0, 0.5, 0). Here k is in the reciprocal axes of the conventional cell."]}, "run_times": {"relaxation_and_ground_state": ["The learned potential PET-MAD, first guess at the structure, which DFT may not use (70 atoms): 79 s on 4 vCPUs (AMD EPYC).", "r²SCAN+rVV10 single point, 2 runs (70 atoms, 18 k-points, spin-polarised): 13 to 30 s each on 16 vCPUs.", "r²SCAN+rVV10 relaxation, 5 runs (70 atoms): from 22 s (18 k-points, 2 steps) to 46 s (72 k-points, 2 steps) on 16 vCPUs, summing to 2.9 min.", "r²SCAN+rVV10 single point with band energies, 2 runs (70 atoms, 18 k-points): 36 s (bands at 54 k-points) and 56 s (bands at 96 k-points) on 16 vCPUs (Intel Xeon).", "Together these used 88 vCPU-minutes."]}}